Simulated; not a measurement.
{"material": "amorphous SiO₂/largely crystalline HfO₂ with an oxide layer of 75% Zr and 25% Pb", "family": "dipole layers between amorphous silica and largely crystalline hafnia", "design": {"dopant": "Zr", "codopant": "Pb", "share": 25}, "added_cations_1e14_per_cm2": {"Pb": 1.81, "Zr": 5.44}, "method": "Learned potentials made this structure. NEP89 quenched the two films, and PET-MAD relaxed them, and then, with every mass set to 25 u, melted the middle of the stack at 5000 K, held it at 3200 K for 4.5 ps, cooled it to 1400 K in 9 ps and then to 100 K, and relaxed it. r²SCAN at 500 eV (PAW, Γ point, dipole correction) then relaxed it for up to 12 steps, towards 0.12 eV/Å. Atoms tagged 0 stayed where the potentials put them, and those tagged 2 moved as one body. The undoped stacks' and crystalline oxides' values were calculated beforehand in the DFT code, with the same PAW files. A threshold shift is the vacuum step of a blank, which is the same stack with a layer of HfO₂, less this stack's.", "check_against_measurements": "This method missed its check: for six elements, differences between mean shifts were 0.32 V off, where 0.25 was allowed and predicting no change gives 0.44. That supports a large change's direction, and not its size. The other quantities are unchecked. No measured shift was compared for Pb. No measured shift was compared for Zr.", "limits": "There is no silicon channel, gate metal or fixed charge, and the layer was put at the interface by hand. The potentials have no explicit long-range electrostatics. PET-MAD's energies favour large dipoles more than r²SCAN's do, so it probably exaggerates differences between layers. The slab's free faces can set its gap. The melt's height is fixed by an assumed volume for each oxide, which the added thickness mostly repeats.", "note": "This is one small glass. Its step scatters from glass to glass by 0.6 to 1.2 V, depending on the layer, so only the mean of many is a prediction. A state's shares are as the DFT code divides it among the atoms, and another division would give other shares.", "zero_of_the_shifts": "The blank only adds HfO₂ to HfO₂, which should shift nothing, yet its vacuum step lies 0.26 ± 0.05 V from that of the stack with no layer, for an unknown cause. So the zero of these shifts is unsure by about that much, and those from the blank were mostly more negative than the measured ones. This layer's mean shift is negative from the blank and positive from the stack with no layer, so the calculation doesn't show which way it moves a threshold.", "threshold_shift_of_all_cells_V": {"mean": -0.246, "standard_error": 0.059, "cells": 128, "mean_from_the_stack_with_no_layer": 0.019}, "r2SCAN": {"vacuum_step_hafnia_less_silica_eV": -0.512, "slab_gap_eV": 4.032, "highest_filled_state_shares": {"O": 0.78, "Si": 0.01, "Hf": 0.01, "Zr": 0.02, "Pb": 0.18}, "lowest_empty_state_shares": {"O": 0.42, "Si": 0.01, "Hf": 0.18, "Zr": 0.26, "Pb": 0.13}, "threshold_shift_V": -0.404, "largest_force_left_eV_per_angstrom": 0.105, "dopants": {"Pb": {"effective_coordination_number": 4.05, "oxygen_bond_angstrom": 2.373, "share_of_its_oxygens_on_Si": 0.22, "share_of_its_oxygens_on_Hf": 0.44}, "Zr": {"effective_coordination_number": 4.75, "oxygen_bond_angstrom": 2.046, "share_of_its_oxygens_on_Si": 0.33, "share_of_its_oxygens_on_Hf": 0.5}}, "Si_O_Si_bridges": 44, "oxygens_on_one_Si": 8, "O_O_bonds": 0}, "structure_from_the_learned_potentials": {"cell_angstrom": [10.5, 10.5, 30.0], "elements": "O O O O O O O O O O Si O O Si O Si O Si Si Si O O Si O Si Si O O O O O O O O O Si Si Si Si O O O O Si Si Si Si O O O O O O Si O Si Si Si O Si Si O O O Si O O O O O O O O O Hf O O Hf O O O O Hf Hf O Hf Hf O O O O O O O Hf Hf Hf O O O Hf O O O O Hf O O O O O Hf Hf O O O O Hf O O O Hf Hf O O Hf Hf O O O Hf O Hf O O Hf Hf O Hf O Hf O O O O Zr O Zr O Pb O O Zr O Zr O O Zr O O Zr O O Pb O O", "tags": "1111110101100110011011001100011111101000000011001010110101000101010000002122121222221111211211111221122111122212122222112121221122222111112122111111111111111111111111", "positions_angstrom": [[1.877, 5.547, 12.675], [3.98, 6.912, 12.995], [9.216, 10.082, 11.292], [0.793, 0.848, 10.68], [9.676, 3.227, 10.113], [9.48, 1.822, 12.946], [4.453, 9.65, 7.113], [0.948, 2.09, 14.666], [8.537, 1.467, 6.664], [10.021, 5.4, 11.454], [3.455, 5.552, 12.203], [7.376, 3.233, 5.351], [0.946, 4.693, 7.353], [4.996, 3.167, 13.603], [5.617, 0.124, 10.931], [6.876, 3.673, 9.274], [5.668, 2.308, 6.876], [5.002, 0.29, 12.431], [0.588, 2.464, 10.475], [7.638, 4.477, 6.392], [7.588, 4.682, 10.33], [6.964, 2.114, 9.762], [7.037, 1.801, 6.136], [3.736, 7.984, 9.172], [9.997, 2.674, 14.269], [10.21, 10.282, 9.982], [4.227, 7.091, 6.765], [0.634, 2.072, 6.944], [2.06, 8.692, 7.246], [8.387, 10.306, 14.048], [4.066, 4.1, 12.597], [3.796, 5.825, 10.633], [0.401, 10.094, 13.311], [1.128, 3.22, 11.809], [7.441, 5.585, 15.742], [10.15, 5.696, 7.376], [6.21, 5.64, 14.697], [1.544, 3.213, 7.682], [5.978, 0.838, 9.523], [6.539, 0.26, 5.759], [0.088, 8.867, 9.078], [5.784, 6.479, 8.741], [7.687, 3.846, 7.89], [4.573, 2.698, 8.002], [5.406, 7.74, 12.734], [4.754, 6.954, 9.919], [0.469, 8.68, 7.496], [9.09, 5.178, 6.251], [5.627, 7.617, 11.123], [5.279, 3.87, 8.916], [4.786, 5.931, 15.397], [10.352, 9.984, 6.721], [3.416, 0.383, 12.708], [9.438, 0.162, 12.862], [9.738, 0.863, 8.851], [0.57, 4.612, 12.429], [5.798, 6.813, 7.134], [9.218, 4.795, 10.168], [4.536, 1.378, 8.958], [9.944, 0.983, 7.25], [3.575, 8.362, 7.583], [6.479, 6.895, 13.628], [6.461, 5.6, 6.305], [2.21, 9.882, 15.658], [6.073, 9.755, 6.976], [5.569, 1.746, 12.98], [9.519, 5.755, 8.87], [6.605, 8.215, 6.824], [3.15, 3.108, 7.341], [6.627, 10.364, 8.391], [1.504, 2.949, 9.27], [10.481, 7.232, 6.979], [4.767, 1.304, 22.832], [3.033, 2.647, 20.744], [1.265, 8.025, 24.221], [1.262, 9.279, 22.638], [10.011, 2.612, 20.692], [6.514, 5.44, 23.121], [8.44, 2.446, 18.605], [1.267, 6.554, 22.834], [6.513, 4.066, 24.591], [8.261, 9.281, 22.638], [10.014, 5.442, 23.121], [4.766, 2.773, 24.223], [3.118, 5.147, 20.962], [1.287, 3.821, 20.493], [10.11, 1.152, 19.174], [9.899, 5.139, 20.862], [8.264, 6.556, 22.831], [9.337, 8.835, 16.284], [6.614, 2.57, 20.603], [1.268, 4.028, 22.641], [10.011, 7.831, 20.791], [6.546, 7.879, 20.965], [3.186, 6.312, 19.117], [1.185, 8.964, 20.477], [3.007, 1.208, 19.26], [3.016, 1.626, 24.649], [3.014, 4.067, 24.6], [1.414, 10.278, 18.871], [8.307, 3.689, 20.525], [10.01, 1.627, 24.648], [3.016, 6.877, 24.649], [6.502, 5.116, 21.051], [3.433, 1.37, 17.179], [6.52, 6.45, 19.525], [10.263, 4.246, 13.804], [6.514, 9.317, 24.596], [8.265, 1.309, 22.823], [4.765, 6.556, 22.83], [3.046, 10.39, 20.943], [10.012, 0.191, 23.122], [4.798, 3.738, 20.553], [6.513, 6.875, 24.648], [10.014, 6.877, 24.647], [4.771, 9.28, 22.636], [4.762, 4.028, 22.64], [3.014, 0.191, 23.121], [2.9, 7.85, 20.449], [1.3, 2.389, 18.961], [1.264, 1.304, 22.838], [4.762, 9.015, 20.527], [4.766, 8.025, 24.221], [10.137, 10.424, 20.908], [3.015, 9.318, 24.59], [8.264, 2.775, 24.217], [6.602, 1.075, 19.143], [6.457, 10.41, 20.9], [8.265, 4.033, 22.635], [6.519, 1.624, 24.646], [8.264, 8.026, 24.222], [10.013, 4.069, 24.592], [6.517, 0.188, 23.12], [4.799, 10.344, 18.953], [8.941, 2.584, 15.524], [9.908, 6.327, 19.076], [8.308, 8.958, 20.55], [0.622, 7.909, 18.588], [1.264, 2.777, 24.225], [4.967, 7.602, 19.04], [3.015, 5.439, 23.126], [10.01, 9.318, 24.594], [3.041, 7.521, 17.402], [6.788, 0.51, 17.029], [8.167, 7.538, 19.01], [0.778, 9.078, 16.944], [10.183, 0.529, 17.136], [8.511, 0.21, 16.077], [4.859, 5.081, 19.006], [9.444, 6.833, 15.1], [8.329, 10.415, 19.138], [7.986, 4.971, 18.949], [8.176, 4.033, 17.013], [6.222, 4.191, 13.924], [2.848, 6.348, 15.914], [5.415, 9.326, 13.145], [1.104, 7.348, 15.662], [1.955, 0.498, 14.085], [1.307, 5.381, 19.178], [4.778, 2.412, 18.936], [4.31, 3.222, 16.936], [4.15, 2.794, 14.926], [6.266, 3.507, 16.931], [4.582, 9.933, 16.683], [2.932, 4.762, 17.074], [9.666, 5.519, 17.146]]}, "structure_after_r2SCAN": {"cell_angstrom": [10.5, 10.5, 30.0], "elements": "O O O O O O O O O O Si O O Si O Si O Si Si Si O O Si O Si Si O O O O O O O O O Si Si Si Si O O O O Si Si Si Si O O O O O O Si O Si Si Si O Si Si O O O Si O O O O O O O O O Hf O O Hf O O O O Hf Hf O Hf Hf O O O O O O O Hf Hf Hf O O O Hf O O O O Hf O O O O O Hf Hf O O O O Hf O O O Hf Hf O O Hf Hf O O O Hf O Hf O O Hf Hf O Hf O Hf O O O O Zr O Zr O Pb O O Zr O Zr O O Zr O O Zr O O Pb O O", "tags": "1111110101100110011011001100011111101000000011001010110101000101010000002122121222221111211211111221122111122212122222112121221122222111112122111111111111111111111111", "positions_angstrom": [[1.976, 5.439, 12.675], [4.068, 6.803, 12.991], [9.258, 9.969, 11.228], [0.828, 0.804, 10.633], [9.683, 3.198, 10.115], [9.622, 1.66, 12.809], [4.453, 9.65, 7.113], [1.147, 1.994, 14.507], [8.537, 1.467, 6.664], [10.107, 5.359, 11.426], [3.531, 5.472, 12.144], [7.376, 3.233, 5.351], [0.946, 4.693, 7.353], [5.15, 3.095, 13.416], [5.676, -0.003, 10.856], [6.876, 3.673, 9.274], [5.668, 2.308, 6.876], [5.092, 0.194, 12.354], [0.594, 2.418, 10.455], [7.638, 4.477, 6.392], [7.613, 4.67, 10.329], [6.955, 2.116, 9.77], [7.037, 1.801, 6.136], [3.736, 7.984, 9.172], [10.171, 2.489, 14.122], [10.232, 10.258, 9.95], [4.227, 7.091, 6.765], [0.634, 2.072, 6.944], [2.06, 8.692, 7.246], [8.498, 10.106, 13.924], [4.2, 4.032, 12.425], [3.777, 5.82, 10.582], [0.523, 9.954, 13.216], [1.208, 3.166, 11.753], [7.635, 5.403, 15.563], [10.15, 5.696, 7.376], [6.398, 5.476, 14.537], [1.544, 3.213, 7.682], [5.978, 0.838, 9.523], [6.539, 0.26, 5.759], [0.088, 8.867, 9.078], [5.784, 6.479, 8.741], [7.687, 3.846, 7.89], [4.573, 2.698, 8.002], [5.491, 7.654, 12.708], [4.747, 6.945, 9.901], [0.469, 8.68, 7.496], [9.09, 5.178, 6.251], [5.653, 7.558, 11.096], [5.279, 3.87, 8.916], [4.986, 5.663, 15.262], [10.352, 9.984, 6.721], [3.508, 0.296, 12.578], [9.554, 0.007, 12.778], [9.738, 0.863, 8.851], [0.649, 4.54, 12.386], [5.798, 6.813, 7.134], [9.244, 4.772, 10.167], [4.536, 1.378, 8.958], [9.944, 0.983, 7.25], [3.575, 8.362, 7.583], [6.6, 6.809, 13.542], [6.461, 5.6, 6.305], [2.46, 9.58, 15.402], [6.073, 9.755, 6.976], [5.686, 1.656, 12.823], [9.519, 5.755, 8.87], [6.605, 8.215, 6.824], [3.15, 3.108, 7.341], [6.627, 10.364, 8.391], [1.504, 2.949, 9.27], [10.481, 7.232, 6.979], [5.035, 0.857, 22.437], [3.298, 2.23, 20.363], [1.533, 7.578, 23.826], [1.53, 8.832, 22.243], [10.288, 2.19, 20.337], [6.781, 4.993, 22.726], [8.693, 2.054, 18.271], [1.535, 6.106, 22.439], [6.781, 3.618, 24.196], [8.529, 8.834, 22.244], [10.282, 4.995, 22.726], [5.034, 2.326, 23.828], [3.41, 4.735, 20.548], [1.544, 3.406, 20.12], [10.38, 0.771, 18.812], [10.15, 4.71, 20.507], [8.532, 6.109, 22.436], [9.529, 8.504, 16.061], [6.885, 2.155, 20.276], [1.535, 3.58, 22.246], [10.242, 7.408, 20.437], [6.782, 7.46, 20.554], [3.425, 5.875, 18.688], [1.428, 8.539, 20.097], [3.266, 0.801, 18.884], [3.284, 1.178, 24.254], [3.282, 3.619, 24.205], [1.685, 9.885, 18.505], [8.578, 3.264, 20.159], [10.278, 1.18, 24.254], [3.284, 6.43, 24.254], [6.74, 4.705, 20.645], [3.705, 1.098, 16.804], [6.77, 6.049, 19.126], [10.323, 4.092, 13.719], [6.782, 8.87, 24.202], [8.533, 0.862, 22.428], [5.032, 6.108, 22.435], [3.305, 9.967, 20.565], [10.28, -0.256, 22.727], [5.067, 3.323, 20.183], [6.781, 6.427, 24.253], [10.282, 6.43, 24.252], [5.038, 8.833, 22.241], [5.029, 3.581, 22.245], [3.282, -0.256, 22.726], [3.136, 7.437, 20.043], [1.566, 2.001, 18.589], [1.531, 0.856, 22.443], [4.977, 8.568, 20.131], [5.034, 7.578, 23.826], [10.37, 9.999, 20.506], [3.283, 8.871, 24.195], [8.532, 2.328, 23.822], [6.839, 0.681, 18.812], [6.746, 9.97, 20.499], [8.532, 3.586, 22.24], [6.787, 1.177, 24.251], [8.531, 7.578, 23.827], [10.281, 3.621, 24.198], [6.785, -0.259, 22.726], [5.02, 9.919, 18.587], [9.131, 2.28, 15.348], [10.156, 5.933, 18.734], [8.555, 8.556, 20.136], [0.821, 7.539, 18.25], [1.532, 2.329, 23.831], [5.187, 7.146, 18.642], [3.283, 4.991, 22.731], [10.277, 8.871, 24.199], [3.172, 7.27, 17.068], [6.931, 0.222, 16.734], [8.405, 7.14, 18.624], [1.034, 8.724, 16.633], [10.515, 0.212, 16.765], [8.725, -0.137, 15.942], [5.097, 4.601, 18.555], [9.59, 6.611, 14.79], [8.602, 9.999, 18.661], [8.27, 4.585, 18.616], [8.408, 3.734, 16.698], [6.418, 4.09, 13.658], [3.003, 6.095, 15.58], [5.489, 9.242, 13.107], [1.274, 7.08, 15.279], [2.098, 0.348, 13.989], [1.529, 4.998, 18.861], [5.078, 1.981, 18.605], [4.566, 3.02, 16.728], [4.289, 2.76, 14.722], [6.512, 3.2, 16.563], [4.848, 9.641, 16.294], [3.115, 4.567, 16.837], [9.92, 5.198, 16.788]]}, "run_times": ["melt and quench of 2 cells with the learned potential PET-MAD, 64 runs (166 atoms): 2,293 to 5,320 s each on 4 vCPUs (AMD EPYC, Intel Xeon).", "r²SCAN relaxation, 128 runs (166 atoms): 128 to 1,080 s each on 16 vCPUs (AMD EPYC, Intel Xeon).", "HSE06 single point, 4 runs (166 atoms): 468 to 737 s each on 16 vCPUs (AMD EPYC, Intel Xeon)."]}